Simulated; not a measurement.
{"formula": "C2H2O4", "space_group": "P2_1/c", "property": "effective masses", "method": {"name": "r²SCAN+rVV10 without spin–orbit coupling or phonons, as the bare bands' conductivity masses, averaged over each edge's carriers at 300 K", "program": "The DFT code and BoltzTraP2 26.3.1", "known_error": "We have no test on crystals of molecules or on bands as narrow as its electrons', whose masses depend strongly on the functional, and whose real carriers often hop as small polarons."}, "notes": ["A carrier's mass is the harmonic mean over directions.", "The distance to the next band is the least at one k-point, among the states within 0.1 eV of the edge.", "Coordinates of k are in the reciprocal axes of the conventional cell.", "The remaining notes are on the crystal's structure and ground state.", "In a crystal of molecules, the gap in r²SCAN+rVV10 was typically 35 to 45% narrower than by G₀W₀ in our tests."], "structure": {"cell": {"a": 5.262, "b": 5.755, "c": 5.3, "beta": 117.01}, "sites": [["C", "4e", 0.1446, 0.0025, -0.0015], ["H", "4e", 0.4731, 0.1034, 0.8019], ["O", "4e", 0.177, 0.1081, 0.815], ["O", "4e", 0.3397, 0.6109, 0.7087]], "relaxed_in": "r²SCAN+rVV10", "starting_structure": "a measured one from the Crystallography Open Database"}, "values": {"electron_mass_mₑ": 3.1, "electron_masses_by_direction_mₑ": {"at 11° from a": 1.8, "along b": 4.5, "at 11° from the normal to the ab plane": 5.2}, "electron_density_of_states_mass_mₑ": 5.9, "effective_density_of_conduction_states_at_300_K_per_cm3": 3.6e+20, "conduction_bottom_at": "near k = (0.07, 0, 0.24)", "distance_to_the_next_conduction_band_eV": 0.0, "hole_mass_mₑ": 1.8, "hole_masses_by_direction_mₑ": {"along a": 0.7, "along b": 7.4, "normal to the ab plane": 12}, "hole_density_of_states_mass_mₑ": 3.8, "effective_density_of_valence_states_at_300_K_per_cm3": 1.8e+20, "valence_top_at": "zone-boundary point k = (0.5, 0, 0)", "distance_to_the_next_valence_band_eV": 0.1}, "ground_state": {"method": "r²SCAN+rVV10", "program": "dft", "energy_above_hull_meV_per_atom": 93, "magnetic_order": "none"}, "notes_on_the_results": {"notes": ["The remaining notes are on the crystal's structure and ground state.", "Its volume ends 9% smaller than in the measured structure from which it began. The calculation leaves out thermal and zero-point expansion."]}, "run_times": {"this_property": ["r²SCAN+rVV10 single point with band energies, 5 runs (16 atoms, 60 k-points): from 3 s (bands at 260 k-points) to 16 s (bands at 293 k-points) on 16 vCPUs, summing to 45 s.", "r²SCAN+rVV10 single point with band energies (16 atoms, 60 k-points, bands at 1 k-point): 4 s on 4 vCPUs (AMD EPYC).", "BoltzTraP2, band interpolation and Boltzmann transport (16 atoms, 4 bands, 633 irreducible k-points): 11 s on 4 vCPUs (Intel Xeon).", "Together these used 13 vCPU-minutes."]}}